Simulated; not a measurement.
{"series": "O K edges: oxygen vacancies in amorphous In–Ga–Zn oxides with In:Zn = 3:1", "what_changes": "Ga's share of the cations, and the rate of cooling where the members' names differ in it", "about": "These values are gathered from the members' own records, and the series may have further members that aren't given here. A pair of members is compared in the methods that have both. The methods disagree on it if two put it in opposite orders, each by more than any stated margin, and it's otherwise too close to tell if one is within that margin. Signs are counted likewise. A percentage is null where the mean size is within the margin. Agreement between methods doesn't show that they're right.", "quantities": [{"quantity": "the mean over a film of the change from the perfect film in the edge of the most changed O within 4 Å at charge +2, in eV", "methods_and_checks": ["Plane-wave PAW DFT in VASP 6.6.1, with the potentials In_d, Ga_d_GW, Zn, O and H, at 450 eV, in a periodic amorphous cell of about 72 metal atoms, made self-consistent at the one k-point (¼, ¼, ¼). Each run begins with a rough one in PBEsol, which in a charged cell gives a BRMIX warning, as it starts from neutral atoms. Every run is a single point at a structure that r²SCAN relaxed in our DFT code, in a cell that a learned potential had quenched. A defect's structure is a minimum from a search about one site. It needn't be the lowest there, nor its charge the stable one. The cell has one defect for about 100 O, and a uniform background cancels any charge. Its O are matched to the perfect film's by the least movement, which also names any vacant site, and a distance from the defect is from the nearest of that site and its H. The O K edge is the absorption of X-rays by one O's 1s electron, in the dipole approximation, as the mean of three polarisations. The cell is made self-consistent, without spin, with a whole 1s electron or half of one taken from that O and from the cell, in the meta-GGA r²SCAN or LAK. With that density held, the empty levels are found at four special k-points. A line's energy is its level, plus the cost in total energy of the whole hole in the same functional, plus one constant for each method, which puts crystalline ZnO's highest peak at 537.6 eV, the median of seven published spectra, which span 1.1 eV. Lines are Gaussians, 1 eV wide at half height, and there are no vibrations or excitations of a second electron. Everything is for 528 to 548 eV. The edge is where the cross-section first reaches 0.25 Mb, the mean energy is weighted by it, and a peak is a maximum that stands out by 3% of the highest. An initial-state shift is the depth of r²SCAN's 1s level with no hole, less the mean in the perfect cell. For that, the levels of the half of the atoms that lie furthest from the defect are aligned with the perfect cell's. The O is the hydroxyl's, or at a vacancy the one within 4 Å whose level the vacancy changes most, up or down. It's compared with the O at the same site of the perfect film. A film's spectrum would be the mean over all its O. In, Ga and Zn count as bonded to O within 2.65, 2.35 and 2.5 Å, and to H within 2.45, 2.2 and 2.25, and H to O within 1.3. At three sites in r²SCAN with a whole hole, a 3×3×3 mesh in place of the four k-points changed the cross-section by 1% on average, and moved the edge and peaks by at most 0.1 eV, though a faint peak can come or go. No larger cell was tried, and no second code has repeated a spectrum. Six measured peaks of crystalline β-Ga₂O₃, In₂O₃ and Mg(OH)₂ were compared with our nearest ones. On the scale that we had fixed beforehand, from the highest peaks of ZnO and MgO, r²SCAN's with a whole hole were 1.0 eV off on average, or 30% of the peaks' spacing, which misses our bar of 15%. That matched different peaks of MgO, so after seeing the spectra we set the scale here on ZnO alone. On it the miss is 0.5 eV (15%) with a whole hole in either functional, which is no fresh test. Half a hole does as well on the oxides, but gives no separate first peak in the hydroxide. The heights weren't checked, and we found no measured spectrum of a film like these or of a defect. Sites with no such form, which can be most of them, give no value. Two sites that lead to one form count once, and a quantity is over those that have it in all its methods. The methods share their atoms, so they can agree on a difference that is only the sample's scatter."], "members": [{"member": "In:Ga:Zn = 3:1:1, cooled at 10 K/ps", "note": "Over 34 values, with a standard error of about 0.07. In 10, the form leaves a lasting rearrangement of the film. In 1, the form relaxes to another structure in HSE06. In 5, the form lies over another that a wider search found at its site.", "r²SCAN, whole hole": -0.1, "r²SCAN, half a hole": -0.15, "LAK, whole hole": -0.14}, {"member": "In:Ga:Zn = 3:2:1, cooled at 10 K/ps", "note": "Over 36 values, with a standard error of about 0.09. In 7, the form lies over another that a wider search found at its site. In 11, the form leaves a lasting rearrangement of the film. In 1, the form relaxes to another structure in HSE06.", "r²SCAN, whole hole": -0.2, "r²SCAN, half a hole": -0.24, "LAK, whole hole": -0.25}], "agreement": {"margin": 0.12, "all methods": {"on_each_member's_sign": {"agree": 1, "disagree": 0, "too_close_to_tell": 1}, "on_each_pair's_order": {"agree": 0, "disagree": 0, "too_close_to_tell": 1}}, "r²SCAN, half a hole against r²SCAN, whole hole": {"on_each_member's_sign": {"agree": 1, "disagree": 0, "too_close_to_tell": 1}, "on_each_pair's_order": {"agree": 0, "disagree": 0, "too_close_to_tell": 1}, "mean_difference": -0.045, "mean_absolute_difference_as_percent_of_the_mean_size": 30.0, "mean_absolute_difference_in_changes_between_members_as_percent_of_their_mean_size": null}, "LAK, whole hole against r²SCAN, whole hole": {"on_each_member's_sign": {"agree": 1, "disagree": 0, "too_close_to_tell": 1}, "on_each_pair's_order": {"agree": 0, "disagree": 0, "too_close_to_tell": 1}, "mean_difference": -0.045, "mean_absolute_difference_as_percent_of_the_mean_size": 30.0, "mean_absolute_difference_in_changes_between_members_as_percent_of_their_mean_size": null}}}, {"quantity": "the mean over a film of the change from the perfect film in the edge of the most changed O within 4 Å at charge 0, in eV", "methods_and_checks": ["Plane-wave PAW DFT in VASP 6.6.1, with the potentials In_d, Ga_d_GW, Zn, O and H, at 450 eV, in a periodic amorphous cell of about 72 metal atoms, made self-consistent at the one k-point (¼, ¼, ¼). Each run begins with a rough one in PBEsol, which in a charged cell gives a BRMIX warning, as it starts from neutral atoms. Every run is a single point at a structure that r²SCAN relaxed in our DFT code, in a cell that a learned potential had quenched. A defect's structure is a minimum from a search about one site. It needn't be the lowest there, nor its charge the stable one. The cell has one defect for about 100 O, and a uniform background cancels any charge. Its O are matched to the perfect film's by the least movement, which also names any vacant site, and a distance from the defect is from the nearest of that site and its H. The O K edge is the absorption of X-rays by one O's 1s electron, in the dipole approximation, as the mean of three polarisations. The cell is made self-consistent, without spin, with a whole 1s electron or half of one taken from that O and from the cell, in the meta-GGA r²SCAN or LAK. With that density held, the empty levels are found at four special k-points. A line's energy is its level, plus the cost in total energy of the whole hole in the same functional, plus one constant for each method, which puts crystalline ZnO's highest peak at 537.6 eV, the median of seven published spectra, which span 1.1 eV. Lines are Gaussians, 1 eV wide at half height, and there are no vibrations or excitations of a second electron. Everything is for 528 to 548 eV. The edge is where the cross-section first reaches 0.25 Mb, the mean energy is weighted by it, and a peak is a maximum that stands out by 3% of the highest. An initial-state shift is the depth of r²SCAN's 1s level with no hole, less the mean in the perfect cell. For that, the levels of the half of the atoms that lie furthest from the defect are aligned with the perfect cell's. The O is the hydroxyl's, or at a vacancy the one within 4 Å whose level the vacancy changes most, up or down. It's compared with the O at the same site of the perfect film. A film's spectrum would be the mean over all its O. In, Ga and Zn count as bonded to O within 2.65, 2.35 and 2.5 Å, and to H within 2.45, 2.2 and 2.25, and H to O within 1.3. At three sites in r²SCAN with a whole hole, a 3×3×3 mesh in place of the four k-points changed the cross-section by 1% on average, and moved the edge and peaks by at most 0.1 eV, though a faint peak can come or go. No larger cell was tried, and no second code has repeated a spectrum. Six measured peaks of crystalline β-Ga₂O₃, In₂O₃ and Mg(OH)₂ were compared with our nearest ones. On the scale that we had fixed beforehand, from the highest peaks of ZnO and MgO, r²SCAN's with a whole hole were 1.0 eV off on average, or 30% of the peaks' spacing, which misses our bar of 15%. That matched different peaks of MgO, so after seeing the spectra we set the scale here on ZnO alone. On it the miss is 0.5 eV (15%) with a whole hole in either functional, which is no fresh test. Half a hole does as well on the oxides, but gives no separate first peak in the hydroxide. The heights weren't checked, and we found no measured spectrum of a film like these or of a defect. Sites with no such form, which can be most of them, give no value. Two sites that lead to one form count once, and a quantity is over those that have it in all its methods. The methods share their atoms, so they can agree on a difference that is only the sample's scatter."], "members": [{"member": "In:Ga:Zn = 3:1:1, cooled at 10 K/ps", "note": "Over 31 values, with a standard error of about 0.05. In 9, the form is shallow in r²SCAN, and may ionise in a larger cell. In 1, the form lies over another that a wider search found at its site. In 5, the form leaves a lasting rearrangement of the film. In 1, the form relaxes to another structure in HSE06.", "r²SCAN, whole hole": -0.33, "r²SCAN, half a hole": -0.45, "LAK, whole hole": -0.35}, {"member": "In:Ga:Zn = 3:2:1, cooled at 10 K/ps", "note": "Over 32 values, with a standard error of about 0.05. In 3, the form relaxes to another structure in HSE06. In 5, the form is shallow in r²SCAN, and may ionise in a larger cell. In 2, the form leaves a lasting rearrangement of the film.", "r²SCAN, whole hole": -0.31, "r²SCAN, half a hole": -0.39, "LAK, whole hole": -0.33}], "agreement": {"margin": 0.08, "all methods": {"on_each_member's_sign": {"agree": 2, "disagree": 0}, "on_each_pair's_order": {"agree": 0, "disagree": 0, "too_close_to_tell": 1}}, "r²SCAN, half a hole against r²SCAN, whole hole": {"on_each_member's_sign": {"agree": 2, "disagree": 0}, "on_each_pair's_order": {"agree": 0, "disagree": 0, "too_close_to_tell": 1}, "mean_difference": -0.1, "mean_absolute_difference_as_percent_of_the_mean_size": 31.2, "mean_absolute_difference_in_changes_between_members_as_percent_of_their_mean_size": null}, "LAK, whole hole against r²SCAN, whole hole": {"on_each_member's_sign": {"agree": 2, "disagree": 0}, "on_each_pair's_order": {"agree": 0, "disagree": 0, "too_close_to_tell": 1}, "mean_difference": -0.02, "mean_absolute_difference_as_percent_of_the_mean_size": 6.2, "mean_absolute_difference_in_changes_between_members_as_percent_of_their_mean_size": null}}}, {"quantity": "the mean over a film of the change from the perfect film in the mean energy of the most changed O within 4 Å at charge +2, in eV", "methods_and_checks": ["Plane-wave PAW DFT in VASP 6.6.1, with the potentials In_d, Ga_d_GW, Zn, O and H, at 450 eV, in a periodic amorphous cell of about 72 metal atoms, made self-consistent at the one k-point (¼, ¼, ¼). Each run begins with a rough one in PBEsol, which in a charged cell gives a BRMIX warning, as it starts from neutral atoms. Every run is a single point at a structure that r²SCAN relaxed in our DFT code, in a cell that a learned potential had quenched. A defect's structure is a minimum from a search about one site. It needn't be the lowest there, nor its charge the stable one. The cell has one defect for about 100 O, and a uniform background cancels any charge. Its O are matched to the perfect film's by the least movement, which also names any vacant site, and a distance from the defect is from the nearest of that site and its H. The O K edge is the absorption of X-rays by one O's 1s electron, in the dipole approximation, as the mean of three polarisations. The cell is made self-consistent, without spin, with a whole 1s electron or half of one taken from that O and from the cell, in the meta-GGA r²SCAN or LAK. With that density held, the empty levels are found at four special k-points. A line's energy is its level, plus the cost in total energy of the whole hole in the same functional, plus one constant for each method, which puts crystalline ZnO's highest peak at 537.6 eV, the median of seven published spectra, which span 1.1 eV. Lines are Gaussians, 1 eV wide at half height, and there are no vibrations or excitations of a second electron. Everything is for 528 to 548 eV. The edge is where the cross-section first reaches 0.25 Mb, the mean energy is weighted by it, and a peak is a maximum that stands out by 3% of the highest. An initial-state shift is the depth of r²SCAN's 1s level with no hole, less the mean in the perfect cell. For that, the levels of the half of the atoms that lie furthest from the defect are aligned with the perfect cell's. The O is the hydroxyl's, or at a vacancy the one within 4 Å whose level the vacancy changes most, up or down. It's compared with the O at the same site of the perfect film. A film's spectrum would be the mean over all its O. In, Ga and Zn count as bonded to O within 2.65, 2.35 and 2.5 Å, and to H within 2.45, 2.2 and 2.25, and H to O within 1.3. At three sites in r²SCAN with a whole hole, a 3×3×3 mesh in place of the four k-points changed the cross-section by 1% on average, and moved the edge and peaks by at most 0.1 eV, though a faint peak can come or go. No larger cell was tried, and no second code has repeated a spectrum. Six measured peaks of crystalline β-Ga₂O₃, In₂O₃ and Mg(OH)₂ were compared with our nearest ones. On the scale that we had fixed beforehand, from the highest peaks of ZnO and MgO, r²SCAN's with a whole hole were 1.0 eV off on average, or 30% of the peaks' spacing, which misses our bar of 15%. That matched different peaks of MgO, so after seeing the spectra we set the scale here on ZnO alone. On it the miss is 0.5 eV (15%) with a whole hole in either functional, which is no fresh test. Half a hole does as well on the oxides, but gives no separate first peak in the hydroxide. The heights weren't checked, and we found no measured spectrum of a film like these or of a defect. Sites with no such form, which can be most of them, give no value. Two sites that lead to one form count once, and a quantity is over those that have it in all its methods. The methods share their atoms, so they can agree on a difference that is only the sample's scatter."], "members": [{"member": "In:Ga:Zn = 3:1:1, cooled at 10 K/ps", "note": "Over 34 values, with a standard error of about 0.03. In 10, the form leaves a lasting rearrangement of the film. In 1, the form relaxes to another structure in HSE06. In 5, the form lies over another that a wider search found at its site.", "r²SCAN, whole hole": -0.09, "r²SCAN, half a hole": -0.14, "LAK, whole hole": -0.11}, {"member": "In:Ga:Zn = 3:2:1, cooled at 10 K/ps", "note": "Over 36 values, with a standard error of about 0.04. In 7, the form lies over another that a wider search found at its site. In 11, the form leaves a lasting rearrangement of the film. In 1, the form relaxes to another structure in HSE06.", "r²SCAN, whole hole": -0.07, "r²SCAN, half a hole": -0.14, "LAK, whole hole": -0.09}], "agreement": {"margin": 0.05, "all methods": {"on_each_member's_sign": {"agree": 2, "disagree": 0}, "on_each_pair's_order": {"agree": 0, "disagree": 0, "too_close_to_tell": 1}}, "r²SCAN, half a hole against r²SCAN, whole hole": {"on_each_member's_sign": {"agree": 2, "disagree": 0}, "on_each_pair's_order": {"agree": 0, "disagree": 0, "too_close_to_tell": 1}, "mean_difference": -0.06, "mean_absolute_difference_as_percent_of_the_mean_size": 75.0, "mean_absolute_difference_in_changes_between_members_as_percent_of_their_mean_size": null}, "LAK, whole hole against r²SCAN, whole hole": {"on_each_member's_sign": {"agree": 2, "disagree": 0}, "on_each_pair's_order": {"agree": 0, "disagree": 0, "too_close_to_tell": 1}, "mean_difference": -0.02, "mean_absolute_difference_as_percent_of_the_mean_size": 25.0, "mean_absolute_difference_in_changes_between_members_as_percent_of_their_mean_size": null}}}, {"quantity": "the mean over a film of the change from the perfect film in the mean energy of the most changed O within 4 Å at charge 0, in eV", "methods_and_checks": ["Plane-wave PAW DFT in VASP 6.6.1, with the potentials In_d, Ga_d_GW, Zn, O and H, at 450 eV, in a periodic amorphous cell of about 72 metal atoms, made self-consistent at the one k-point (¼, ¼, ¼). Each run begins with a rough one in PBEsol, which in a charged cell gives a BRMIX warning, as it starts from neutral atoms. Every run is a single point at a structure that r²SCAN relaxed in our DFT code, in a cell that a learned potential had quenched. A defect's structure is a minimum from a search about one site. It needn't be the lowest there, nor its charge the stable one. The cell has one defect for about 100 O, and a uniform background cancels any charge. Its O are matched to the perfect film's by the least movement, which also names any vacant site, and a distance from the defect is from the nearest of that site and its H. The O K edge is the absorption of X-rays by one O's 1s electron, in the dipole approximation, as the mean of three polarisations. The cell is made self-consistent, without spin, with a whole 1s electron or half of one taken from that O and from the cell, in the meta-GGA r²SCAN or LAK. With that density held, the empty levels are found at four special k-points. A line's energy is its level, plus the cost in total energy of the whole hole in the same functional, plus one constant for each method, which puts crystalline ZnO's highest peak at 537.6 eV, the median of seven published spectra, which span 1.1 eV. Lines are Gaussians, 1 eV wide at half height, and there are no vibrations or excitations of a second electron. Everything is for 528 to 548 eV. The edge is where the cross-section first reaches 0.25 Mb, the mean energy is weighted by it, and a peak is a maximum that stands out by 3% of the highest. An initial-state shift is the depth of r²SCAN's 1s level with no hole, less the mean in the perfect cell. For that, the levels of the half of the atoms that lie furthest from the defect are aligned with the perfect cell's. The O is the hydroxyl's, or at a vacancy the one within 4 Å whose level the vacancy changes most, up or down. It's compared with the O at the same site of the perfect film. A film's spectrum would be the mean over all its O. In, Ga and Zn count as bonded to O within 2.65, 2.35 and 2.5 Å, and to H within 2.45, 2.2 and 2.25, and H to O within 1.3. At three sites in r²SCAN with a whole hole, a 3×3×3 mesh in place of the four k-points changed the cross-section by 1% on average, and moved the edge and peaks by at most 0.1 eV, though a faint peak can come or go. No larger cell was tried, and no second code has repeated a spectrum. Six measured peaks of crystalline β-Ga₂O₃, In₂O₃ and Mg(OH)₂ were compared with our nearest ones. On the scale that we had fixed beforehand, from the highest peaks of ZnO and MgO, r²SCAN's with a whole hole were 1.0 eV off on average, or 30% of the peaks' spacing, which misses our bar of 15%. That matched different peaks of MgO, so after seeing the spectra we set the scale here on ZnO alone. On it the miss is 0.5 eV (15%) with a whole hole in either functional, which is no fresh test. Half a hole does as well on the oxides, but gives no separate first peak in the hydroxide. The heights weren't checked, and we found no measured spectrum of a film like these or of a defect. Sites with no such form, which can be most of them, give no value. Two sites that lead to one form count once, and a quantity is over those that have it in all its methods. The methods share their atoms, so they can agree on a difference that is only the sample's scatter."], "members": [{"member": "In:Ga:Zn = 3:1:1, cooled at 10 K/ps", "note": "Over 31 values, with a standard error of about 0.04. In 9, the form is shallow in r²SCAN, and may ionise in a larger cell. In 1, the form lies over another that a wider search found at its site. In 5, the form leaves a lasting rearrangement of the film. In 1, the form relaxes to another structure in HSE06.", "r²SCAN, whole hole": -0.07, "r²SCAN, half a hole": -0.17, "LAK, whole hole": -0.07}, {"member": "In:Ga:Zn = 3:2:1, cooled at 10 K/ps", "note": "Over 32 values, with a standard error of about 0.04. In 3, the form relaxes to another structure in HSE06. In 5, the form is shallow in r²SCAN, and may ionise in a larger cell. In 2, the form leaves a lasting rearrangement of the film.", "r²SCAN, whole hole": 0.0, "r²SCAN, half a hole": -0.09, "LAK, whole hole": 0.0}], "agreement": {"margin": 0.06, "all methods": {"on_each_member's_sign": {"agree": 1, "disagree": 0, "too_close_to_tell": 1}, "on_each_pair's_order": {"agree": 1, "disagree": 0}}, "r²SCAN, half a hole against r²SCAN, whole hole": {"on_each_member's_sign": {"agree": 1, "disagree": 0, "too_close_to_tell": 1}, "on_each_pair's_order": {"agree": 1, "disagree": 0}, "mean_difference": -0.095, "mean_absolute_difference_as_percent_of_the_mean_size": null, "mean_absolute_difference_in_changes_between_members_as_percent_of_their_mean_size": 14.3}, "LAK, whole hole against r²SCAN, whole hole": {"on_each_member's_sign": {"agree": 1, "disagree": 0, "too_close_to_tell": 1}, "on_each_pair's_order": {"agree": 1, "disagree": 0}, "mean_difference": 0.0, "mean_absolute_difference_as_percent_of_the_mean_size": null, "mean_absolute_difference_in_changes_between_members_as_percent_of_their_mean_size": 0.0}}}, {"quantity": "the mean over a film of the edge of the most changed O within 4 Å at charge +2, in eV", "methods_and_checks": ["Plane-wave PAW DFT in VASP 6.6.1, with the potentials In_d, Ga_d_GW, Zn, O and H, at 450 eV, in a periodic amorphous cell of about 72 metal atoms, made self-consistent at the one k-point (¼, ¼, ¼). Each run begins with a rough one in PBEsol, which in a charged cell gives a BRMIX warning, as it starts from neutral atoms. Every run is a single point at a structure that r²SCAN relaxed in our DFT code, in a cell that a learned potential had quenched. A defect's structure is a minimum from a search about one site. It needn't be the lowest there, nor its charge the stable one. The cell has one defect for about 100 O, and a uniform background cancels any charge. Its O are matched to the perfect film's by the least movement, which also names any vacant site, and a distance from the defect is from the nearest of that site and its H. The O K edge is the absorption of X-rays by one O's 1s electron, in the dipole approximation, as the mean of three polarisations. The cell is made self-consistent, without spin, with a whole 1s electron or half of one taken from that O and from the cell, in the meta-GGA r²SCAN or LAK. With that density held, the empty levels are found at four special k-points. A line's energy is its level, plus the cost in total energy of the whole hole in the same functional, plus one constant for each method, which puts crystalline ZnO's highest peak at 537.6 eV, the median of seven published spectra, which span 1.1 eV. Lines are Gaussians, 1 eV wide at half height, and there are no vibrations or excitations of a second electron. Everything is for 528 to 548 eV. The edge is where the cross-section first reaches 0.25 Mb, the mean energy is weighted by it, and a peak is a maximum that stands out by 3% of the highest. An initial-state shift is the depth of r²SCAN's 1s level with no hole, less the mean in the perfect cell. For that, the levels of the half of the atoms that lie furthest from the defect are aligned with the perfect cell's. The O is the hydroxyl's, or at a vacancy the one within 4 Å whose level the vacancy changes most, up or down. It's compared with the O at the same site of the perfect film. A film's spectrum would be the mean over all its O. In, Ga and Zn count as bonded to O within 2.65, 2.35 and 2.5 Å, and to H within 2.45, 2.2 and 2.25, and H to O within 1.3. At three sites in r²SCAN with a whole hole, a 3×3×3 mesh in place of the four k-points changed the cross-section by 1% on average, and moved the edge and peaks by at most 0.1 eV, though a faint peak can come or go. No larger cell was tried, and no second code has repeated a spectrum. Six measured peaks of crystalline β-Ga₂O₃, In₂O₃ and Mg(OH)₂ were compared with our nearest ones. On the scale that we had fixed beforehand, from the highest peaks of ZnO and MgO, r²SCAN's with a whole hole were 1.0 eV off on average, or 30% of the peaks' spacing, which misses our bar of 15%. That matched different peaks of MgO, so after seeing the spectra we set the scale here on ZnO alone. On it the miss is 0.5 eV (15%) with a whole hole in either functional, which is no fresh test. Half a hole does as well on the oxides, but gives no separate first peak in the hydroxide. The heights weren't checked, and we found no measured spectrum of a film like these or of a defect. Sites with no such form, which can be most of them, give no value. Two sites that lead to one form count once, and a quantity is over those that have it in all its methods. The methods share their atoms, so they can agree on a difference that is only the sample's scatter."], "members": [{"member": "In:Ga:Zn = 3:1:1, cooled at 10 K/ps", "note": "Over 34 values, with a standard error of about 0.09. In 10, the form leaves a lasting rearrangement of the film. In 1, the form relaxes to another structure in HSE06. In 5, the form lies over another that a wider search found at its site.", "r²SCAN, whole hole": 531.71, "r²SCAN, half a hole": 531.55, "LAK, whole hole": 531.63}, {"member": "In:Ga:Zn = 3:2:1, cooled at 10 K/ps", "note": "Over 36 values, with a standard error of about 0.10. In 7, the form lies over another that a wider search found at its site. In 11, the form leaves a lasting rearrangement of the film. In 1, the form relaxes to another structure in HSE06.", "r²SCAN, whole hole": 531.82, "r²SCAN, half a hole": 531.72, "LAK, whole hole": 531.72}], "agreement": {"margin": 0.15, "all methods": {"on_each_member's_sign": {"agree": 2, "disagree": 0}, "on_each_pair's_order": {"agree": 0, "disagree": 0, "too_close_to_tell": 1}}, "r²SCAN, half a hole against r²SCAN, whole hole": {"on_each_member's_sign": {"agree": 2, "disagree": 0}, "on_each_pair's_order": {"agree": 0, "disagree": 0, "too_close_to_tell": 1}, "mean_difference": -0.13, "mean_absolute_difference_as_percent_of_the_mean_size": 0.0, "mean_absolute_difference_in_changes_between_members_as_percent_of_their_mean_size": null}, "LAK, whole hole against r²SCAN, whole hole": {"on_each_member's_sign": {"agree": 2, "disagree": 0}, "on_each_pair's_order": {"agree": 0, "disagree": 0, "too_close_to_tell": 1}, "mean_difference": -0.09, "mean_absolute_difference_as_percent_of_the_mean_size": 0.0, "mean_absolute_difference_in_changes_between_members_as_percent_of_their_mean_size": null}}}, {"quantity": "the mean over a film of the edge of the most changed O within 4 Å at charge 0, in eV", "methods_and_checks": ["Plane-wave PAW DFT in VASP 6.6.1, with the potentials In_d, Ga_d_GW, Zn, O and H, at 450 eV, in a periodic amorphous cell of about 72 metal atoms, made self-consistent at the one k-point (¼, ¼, ¼). Each run begins with a rough one in PBEsol, which in a charged cell gives a BRMIX warning, as it starts from neutral atoms. Every run is a single point at a structure that r²SCAN relaxed in our DFT code, in a cell that a learned potential had quenched. A defect's structure is a minimum from a search about one site. It needn't be the lowest there, nor its charge the stable one. The cell has one defect for about 100 O, and a uniform background cancels any charge. Its O are matched to the perfect film's by the least movement, which also names any vacant site, and a distance from the defect is from the nearest of that site and its H. The O K edge is the absorption of X-rays by one O's 1s electron, in the dipole approximation, as the mean of three polarisations. The cell is made self-consistent, without spin, with a whole 1s electron or half of one taken from that O and from the cell, in the meta-GGA r²SCAN or LAK. With that density held, the empty levels are found at four special k-points. A line's energy is its level, plus the cost in total energy of the whole hole in the same functional, plus one constant for each method, which puts crystalline ZnO's highest peak at 537.6 eV, the median of seven published spectra, which span 1.1 eV. Lines are Gaussians, 1 eV wide at half height, and there are no vibrations or excitations of a second electron. Everything is for 528 to 548 eV. The edge is where the cross-section first reaches 0.25 Mb, the mean energy is weighted by it, and a peak is a maximum that stands out by 3% of the highest. An initial-state shift is the depth of r²SCAN's 1s level with no hole, less the mean in the perfect cell. For that, the levels of the half of the atoms that lie furthest from the defect are aligned with the perfect cell's. The O is the hydroxyl's, or at a vacancy the one within 4 Å whose level the vacancy changes most, up or down. It's compared with the O at the same site of the perfect film. A film's spectrum would be the mean over all its O. In, Ga and Zn count as bonded to O within 2.65, 2.35 and 2.5 Å, and to H within 2.45, 2.2 and 2.25, and H to O within 1.3. At three sites in r²SCAN with a whole hole, a 3×3×3 mesh in place of the four k-points changed the cross-section by 1% on average, and moved the edge and peaks by at most 0.1 eV, though a faint peak can come or go. No larger cell was tried, and no second code has repeated a spectrum. Six measured peaks of crystalline β-Ga₂O₃, In₂O₃ and Mg(OH)₂ were compared with our nearest ones. On the scale that we had fixed beforehand, from the highest peaks of ZnO and MgO, r²SCAN's with a whole hole were 1.0 eV off on average, or 30% of the peaks' spacing, which misses our bar of 15%. That matched different peaks of MgO, so after seeing the spectra we set the scale here on ZnO alone. On it the miss is 0.5 eV (15%) with a whole hole in either functional, which is no fresh test. Half a hole does as well on the oxides, but gives no separate first peak in the hydroxide. The heights weren't checked, and we found no measured spectrum of a film like these or of a defect. Sites with no such form, which can be most of them, give no value. Two sites that lead to one form count once, and a quantity is over those that have it in all its methods. The methods share their atoms, so they can agree on a difference that is only the sample's scatter."], "members": [{"member": "In:Ga:Zn = 3:1:1, cooled at 10 K/ps", "note": "Over 31 values, with a standard error of about 0.12. In 9, the form is shallow in r²SCAN, and may ionise in a larger cell. In 1, the form lies over another that a wider search found at its site. In 5, the form leaves a lasting rearrangement of the film. In 1, the form relaxes to another structure in HSE06.", "r²SCAN, whole hole": 531.54, "r²SCAN, half a hole": 531.32, "LAK, whole hole": 531.49}, {"member": "In:Ga:Zn = 3:2:1, cooled at 10 K/ps", "note": "Over 32 values, with a standard error of about 0.11. In 3, the form relaxes to another structure in HSE06. In 5, the form is shallow in r²SCAN, and may ionise in a larger cell. In 2, the form leaves a lasting rearrangement of the film.", "r²SCAN, whole hole": 531.68, "r²SCAN, half a hole": 531.54, "LAK, whole hole": 531.63}], "agreement": {"margin": 0.17, "all methods": {"on_each_member's_sign": {"agree": 2, "disagree": 0}, "on_each_pair's_order": {"agree": 0, "disagree": 0, "too_close_to_tell": 1}}, "r²SCAN, half a hole against r²SCAN, whole hole": {"on_each_member's_sign": {"agree": 2, "disagree": 0}, "on_each_pair's_order": {"agree": 0, "disagree": 0, "too_close_to_tell": 1}, "mean_difference": -0.18, "mean_absolute_difference_as_percent_of_the_mean_size": 0.0, "mean_absolute_difference_in_changes_between_members_as_percent_of_their_mean_size": null}, "LAK, whole hole against r²SCAN, whole hole": {"on_each_member's_sign": {"agree": 2, "disagree": 0}, "on_each_pair's_order": {"agree": 0, "disagree": 0, "too_close_to_tell": 1}, "mean_difference": -0.05, "mean_absolute_difference_as_percent_of_the_mean_size": 0.0, "mean_absolute_difference_in_changes_between_members_as_percent_of_their_mean_size": null}}}, {"quantity": "the mean over a film of the mean energy of the most changed O within 4 Å at charge +2, in eV", "methods_and_checks": ["Plane-wave PAW DFT in VASP 6.6.1, with the potentials In_d, Ga_d_GW, Zn, O and H, at 450 eV, in a periodic amorphous cell of about 72 metal atoms, made self-consistent at the one k-point (¼, ¼, ¼). Each run begins with a rough one in PBEsol, which in a charged cell gives a BRMIX warning, as it starts from neutral atoms. Every run is a single point at a structure that r²SCAN relaxed in our DFT code, in a cell that a learned potential had quenched. A defect's structure is a minimum from a search about one site. It needn't be the lowest there, nor its charge the stable one. The cell has one defect for about 100 O, and a uniform background cancels any charge. Its O are matched to the perfect film's by the least movement, which also names any vacant site, and a distance from the defect is from the nearest of that site and its H. The O K edge is the absorption of X-rays by one O's 1s electron, in the dipole approximation, as the mean of three polarisations. The cell is made self-consistent, without spin, with a whole 1s electron or half of one taken from that O and from the cell, in the meta-GGA r²SCAN or LAK. With that density held, the empty levels are found at four special k-points. A line's energy is its level, plus the cost in total energy of the whole hole in the same functional, plus one constant for each method, which puts crystalline ZnO's highest peak at 537.6 eV, the median of seven published spectra, which span 1.1 eV. Lines are Gaussians, 1 eV wide at half height, and there are no vibrations or excitations of a second electron. Everything is for 528 to 548 eV. The edge is where the cross-section first reaches 0.25 Mb, the mean energy is weighted by it, and a peak is a maximum that stands out by 3% of the highest. An initial-state shift is the depth of r²SCAN's 1s level with no hole, less the mean in the perfect cell. For that, the levels of the half of the atoms that lie furthest from the defect are aligned with the perfect cell's. The O is the hydroxyl's, or at a vacancy the one within 4 Å whose level the vacancy changes most, up or down. It's compared with the O at the same site of the perfect film. A film's spectrum would be the mean over all its O. In, Ga and Zn count as bonded to O within 2.65, 2.35 and 2.5 Å, and to H within 2.45, 2.2 and 2.25, and H to O within 1.3. At three sites in r²SCAN with a whole hole, a 3×3×3 mesh in place of the four k-points changed the cross-section by 1% on average, and moved the edge and peaks by at most 0.1 eV, though a faint peak can come or go. No larger cell was tried, and no second code has repeated a spectrum. Six measured peaks of crystalline β-Ga₂O₃, In₂O₃ and Mg(OH)₂ were compared with our nearest ones. On the scale that we had fixed beforehand, from the highest peaks of ZnO and MgO, r²SCAN's with a whole hole were 1.0 eV off on average, or 30% of the peaks' spacing, which misses our bar of 15%. That matched different peaks of MgO, so after seeing the spectra we set the scale here on ZnO alone. On it the miss is 0.5 eV (15%) with a whole hole in either functional, which is no fresh test. Half a hole does as well on the oxides, but gives no separate first peak in the hydroxide. The heights weren't checked, and we found no measured spectrum of a film like these or of a defect. Sites with no such form, which can be most of them, give no value. Two sites that lead to one form count once, and a quantity is over those that have it in all its methods. The methods share their atoms, so they can agree on a difference that is only the sample's scatter."], "members": [{"member": "In:Ga:Zn = 3:1:1, cooled at 10 K/ps", "note": "Over 34 values, with a standard error of about 0.05. In 10, the form leaves a lasting rearrangement of the film. In 1, the form relaxes to another structure in HSE06. In 5, the form lies over another that a wider search found at its site.", "r²SCAN, whole hole": 538.35, "r²SCAN, half a hole": 538.52, "LAK, whole hole": 538.31}, {"member": "In:Ga:Zn = 3:2:1, cooled at 10 K/ps", "note": "Over 36 values, with a standard error of about 0.04. In 7, the form lies over another that a wider search found at its site. In 11, the form leaves a lasting rearrangement of the film. In 1, the form relaxes to another structure in HSE06.", "r²SCAN, whole hole": 538.42, "r²SCAN, half a hole": 538.64, "LAK, whole hole": 538.38}], "agreement": {"margin": 0.07, "all methods": {"on_each_member's_sign": {"agree": 2, "disagree": 0}, "on_each_pair's_order": {"agree": 0, "disagree": 0, "too_close_to_tell": 1}}, "r²SCAN, half a hole against r²SCAN, whole hole": {"on_each_member's_sign": {"agree": 2, "disagree": 0}, "on_each_pair's_order": {"agree": 0, "disagree": 0, "too_close_to_tell": 1}, "mean_difference": 0.195, "mean_absolute_difference_as_percent_of_the_mean_size": 0.0, "mean_absolute_difference_in_changes_between_members_as_percent_of_their_mean_size": null}, "LAK, whole hole against r²SCAN, whole hole": {"on_each_member's_sign": {"agree": 2, "disagree": 0}, "on_each_pair's_order": {"agree": 0, "disagree": 0, "too_close_to_tell": 1}, "mean_difference": -0.04, "mean_absolute_difference_as_percent_of_the_mean_size": 0.0, "mean_absolute_difference_in_changes_between_members_as_percent_of_their_mean_size": null}}}, {"quantity": "the mean over a film of the mean energy of the most changed O within 4 Å at charge 0, in eV", "methods_and_checks": ["Plane-wave PAW DFT in VASP 6.6.1, with the potentials In_d, Ga_d_GW, Zn, O and H, at 450 eV, in a periodic amorphous cell of about 72 metal atoms, made self-consistent at the one k-point (¼, ¼, ¼). Each run begins with a rough one in PBEsol, which in a charged cell gives a BRMIX warning, as it starts from neutral atoms. Every run is a single point at a structure that r²SCAN relaxed in our DFT code, in a cell that a learned potential had quenched. A defect's structure is a minimum from a search about one site. It needn't be the lowest there, nor its charge the stable one. The cell has one defect for about 100 O, and a uniform background cancels any charge. Its O are matched to the perfect film's by the least movement, which also names any vacant site, and a distance from the defect is from the nearest of that site and its H. The O K edge is the absorption of X-rays by one O's 1s electron, in the dipole approximation, as the mean of three polarisations. The cell is made self-consistent, without spin, with a whole 1s electron or half of one taken from that O and from the cell, in the meta-GGA r²SCAN or LAK. With that density held, the empty levels are found at four special k-points. A line's energy is its level, plus the cost in total energy of the whole hole in the same functional, plus one constant for each method, which puts crystalline ZnO's highest peak at 537.6 eV, the median of seven published spectra, which span 1.1 eV. Lines are Gaussians, 1 eV wide at half height, and there are no vibrations or excitations of a second electron. Everything is for 528 to 548 eV. The edge is where the cross-section first reaches 0.25 Mb, the mean energy is weighted by it, and a peak is a maximum that stands out by 3% of the highest. An initial-state shift is the depth of r²SCAN's 1s level with no hole, less the mean in the perfect cell. For that, the levels of the half of the atoms that lie furthest from the defect are aligned with the perfect cell's. The O is the hydroxyl's, or at a vacancy the one within 4 Å whose level the vacancy changes most, up or down. It's compared with the O at the same site of the perfect film. A film's spectrum would be the mean over all its O. In, Ga and Zn count as bonded to O within 2.65, 2.35 and 2.5 Å, and to H within 2.45, 2.2 and 2.25, and H to O within 1.3. At three sites in r²SCAN with a whole hole, a 3×3×3 mesh in place of the four k-points changed the cross-section by 1% on average, and moved the edge and peaks by at most 0.1 eV, though a faint peak can come or go. No larger cell was tried, and no second code has repeated a spectrum. Six measured peaks of crystalline β-Ga₂O₃, In₂O₃ and Mg(OH)₂ were compared with our nearest ones. On the scale that we had fixed beforehand, from the highest peaks of ZnO and MgO, r²SCAN's with a whole hole were 1.0 eV off on average, or 30% of the peaks' spacing, which misses our bar of 15%. That matched different peaks of MgO, so after seeing the spectra we set the scale here on ZnO alone. On it the miss is 0.5 eV (15%) with a whole hole in either functional, which is no fresh test. Half a hole does as well on the oxides, but gives no separate first peak in the hydroxide. The heights weren't checked, and we found no measured spectrum of a film like these or of a defect. Sites with no such form, which can be most of them, give no value. Two sites that lead to one form count once, and a quantity is over those that have it in all its methods. The methods share their atoms, so they can agree on a difference that is only the sample's scatter."], "members": [{"member": "In:Ga:Zn = 3:1:1, cooled at 10 K/ps", "note": "Over 31 values, with a standard error of about 0.05. In 9, the form is shallow in r²SCAN, and may ionise in a larger cell. In 1, the form lies over another that a wider search found at its site. In 5, the form leaves a lasting rearrangement of the film. In 1, the form relaxes to another structure in HSE06.", "r²SCAN, whole hole": 538.41, "r²SCAN, half a hole": 538.53, "LAK, whole hole": 538.39}, {"member": "In:Ga:Zn = 3:2:1, cooled at 10 K/ps", "note": "Over 32 values, with a standard error of about 0.07. In 3, the form relaxes to another structure in HSE06. In 5, the form is shallow in r²SCAN, and may ionise in a larger cell. In 2, the form leaves a lasting rearrangement of the film.", "r²SCAN, whole hole": 538.48, "r²SCAN, half a hole": 538.65, "LAK, whole hole": 538.45}], "agreement": {"margin": 0.09, "all methods": {"on_each_member's_sign": {"agree": 2, "disagree": 0}, "on_each_pair's_order": {"agree": 0, "disagree": 0, "too_close_to_tell": 1}}, "r²SCAN, half a hole against r²SCAN, whole hole": {"on_each_member's_sign": {"agree": 2, "disagree": 0}, "on_each_pair's_order": {"agree": 0, "disagree": 0, "too_close_to_tell": 1}, "mean_difference": 0.145, "mean_absolute_difference_as_percent_of_the_mean_size": 0.0, "mean_absolute_difference_in_changes_between_members_as_percent_of_their_mean_size": null}, "LAK, whole hole against r²SCAN, whole hole": {"on_each_member's_sign": {"agree": 2, "disagree": 0}, "on_each_pair's_order": {"agree": 0, "disagree": 0, "too_close_to_tell": 1}, "mean_difference": -0.025, "mean_absolute_difference_as_percent_of_the_mean_size": 0.0, "mean_absolute_difference_in_changes_between_members_as_percent_of_their_mean_size": null}}}]}